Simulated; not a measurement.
{"formula": "Sc3Zn2In3", "space_group": "P-62m", "property": "relaxed structure and formation energy", "method": {"name": "r²SCAN", "program": "dft", "known_error": "On alloys and other crystals with few anions or none in our tests, it missed measured formation enthalpies by 0.05 eV per atom and volumes by 1.5% on average. Its competing phases and elements may have used any of our builds. Put on one zero, their energies agreed within 0.13 meV per atom in nine of ten, but about one magnetic run in fifty ended in another state."}, "notes": ["A learned potential took the relaxation's first steps, and DFT finished it. No distortion of lower symmetry was looked for, except any that an order of spins or orbitals brings, so the crystal may be unstable against one.", "The hull is built from a list of measured and predicted phases of these elements, in the same method. Most of those were relaxed by a learned potential and then loosely by DFT, which in a few left the potential's cell as it was.", "In our tests the cohesive energies of 22 transition metals missed by 0.4 eV per atom on average, and a compound carries its elements' errors in proportion.", "The states at the Fermi level are averaged over about 0.1 eV.", "The formation energy is relative to hcp Sc (ferromagnetic in r²SCAN, unlike the real metal; the moments lower that metal by about 40 meV per Sc atom), hcp Zn and tetragonal In.", "Our list of phases has no other structure of this formula, so none was compared."], "caution": "Some of these results are doubtful; see the notes after them.", "structure": {"cell": {"a": 7.37, "c": 3.492}, "sites": [["Sc", "3f", 0.4068, 0, 0], ["Zn", "2d", "1/3", "2/3", 0.5], ["In", "3g", 0.757, 0, 0.5]], "relaxed_in": "r²SCAN", "before_relaxation": {"source": "a calculated one from the Alexandria database", "space_group": "P-62m", "cell": {"a": 7.493, "c": 3.438}, "sites": [["Sc", "3f", 0.4051, 0, 0], ["Zn", "2d", "1/3", "2/3", 0.5], ["In", "3g", 0.7583, 0, 0.5]]}}, "values": {"formation_energy_eV_per_atom": -0.454, "energy_above_hull_meV_per_atom": 44, "cohesive_energy_eV_per_atom": 3.23, "band_gap_eV": 0.0, "states_at_fermi_level_per_eV_per_atom": 0.59, "unenhanced_sommerfeld_coefficient_mJ_per_K2_per_mol_of_atoms": 1.39, "density_g_per_cm3": 6.17, "volume_Å3_per_atom": 20.53, "magnetic_order": "none", "kind_of_order_is_decided_in_this_method": false, "list_of_orders": [{"order": "parallel spins", "energy_meV_per_magnetic_atom": -1.4}, {"order": "no moments", "energy_meV_per_magnetic_atom": 0}], "dimensions_of_bonding": 3, "is_polar": false, "nearest_neighbours_Å": {"Sc–Zn": 2.84, "Zn–In": 2.85}, "neighbours": {"Sc": "4 Zn at 2.84 Å, 6 In (2 at 3.12 and 4 at 3.14 Å) and 2 Sc at 3.49 Å", "Zn": "6 Sc at 2.84 Å and 3 In at 2.85 Å", "In": "2 Zn at 2.85 Å, 4 In (2 at 3.10 and 2 at 3.49 Å) and 6 Sc (2 at 3.12 and 4 at 3.14 Å)"}, "shortest_distances_of_other_pairs_Å": {"Zn–Zn": 3.49}, "lowest_mixture_of_other_formulas": [{"formula": "ScZnIn", "space_group": "P6_3mc", "share_of_atoms": 0.75, "formation_energy_eV_per_atom": -0.479, "structure_is_from": "OQMD"}, {"formula": "ScIn", "space_group": "P4/mmm", "share_of_atoms": 0.25, "formation_energy_eV_per_atom": -0.556, "structure_is_from": "the Materials Project"}], "energy_above_that_mixture_meV_per_atom": 44}, "notes_on_the_results": {"notes": ["The magnetic order is undecided, since the lowest states are too close to rank with confidence. One of them has a net moment of 0.4 μB per formula unit, and the values are for another.", "This is the lowest state found from eight collinear starts. The list's distances and energies, per Sc, are from rougher runs with fewer k-points, on the structure relaxed from parallel spins. With the full k-points, and relaxed only where that promised a gain, this state lies 0.2 meV per Sc below parallel spins."]}, "run_times": {"relaxation_and_ground_state": ["The learned potential PET-MAD, first guess at the structure, which DFT may not use (8 atoms): 13 s on 4 vCPUs (AMD EPYC).", "r²SCAN single point, 11 runs: from 6 s (8 atoms, 250 k-points, light settings) to 45 s (8 atoms, 686 k-points, spin-polarised) on 4 vCPUs (AMD EPYC), summing to 3.8 min.", "r²SCAN single point, 3 runs (16 atoms, 180 k-points, spin-polarised, light settings): 14 to 30 s each on 16 vCPUs (AMD EPYC), summing to 63 s.", "r²SCAN relaxation (8 atoms, 275 k-points, 5 steps): 16 s on 4 vCPUs (AMD EPYC).", "r²SCAN relaxation (8 atoms, 686 k-points, 5 steps): 12 s on 16 vCPUs (AMD EPYC).", "r²SCAN single point with band energies (8 atoms, 297 k-points, bands at 140 k-points): 33 s on 4 vCPUs (AMD EPYC).", "Together these used 39 vCPU-minutes."]}}